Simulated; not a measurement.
{"formula": "ScAu2", "space_group": "I4/mmm", "property": "relaxed structure and ground state", "method": {"name": "LAK", "program": "VASP 6.6.1", "in_general": "The crystal is relaxed with density functional theory in VASP, a plane-wave PAW code, using LAK, a meta-GGA functional, with spin. DFT starts from a learned potential's guess (PET-MAD or PET-OMat) where that lies near the starting structure, and from the starting structure too where the guess goes far. A few collinear magnetic orders are tried wherever a moment survives, and the relaxation keeps the starting symmetry unless such an order lowers it. All this is at 0 K, for perfectly ordered crystals, without zero-point energy, spin–orbit coupling, a Hubbard U or long-range dispersion forces. VASP gives the energies, forces and stresses, and our own optimiser moves the atoms and the cell, with the stress corrected for the finite cutoff."}, "structure": {"cell": {"a": 3.599, "c": 8.961}, "sites": [["Sc", "2a", 0, 0, 0], ["Au", "4e", 0, 0, 0.339]], "relaxed_in": "LAK", "starting_structure": "a calculated one from the Materials Project", "before_relaxation": {"space_group": "I4/mmm", "cell": {"a": 3.544, "c": 8.777}, "sites": [["Sc", "2a", 0, 0, 0], ["Au", "4e", 0, 0, 0.3369]]}}, "values": {"volume_Å3_per_atom": 19.34, "density_g_per_cm3": 12.56, "formation_energy_eV_per_atom": -0.776, "band_gap_eV": 0.0, "magnetic_order": "none"}, "notes_on_the_results": {"notes": ["Relaxed ScAu₂: space group I4/mmm, 3 atoms in the primitive cell, 19.34 Å³ per atom, 12.56 g/cm³", "Neighbours: Sc has 10 Au (8 at 2.93 and 2 at 3.04 Å) and 4 Sc at 3.60 Å. Au has 5 Au (1 at 2.89 and 4 at 3.00 Å) and 5 Sc (4 at 2.93 and 1 at 3.04 Å).", "Formation energy: −0.776 eV per atom, from hcp Sc (space group P6_3/mmc, ferromagnetic in LAK, unlike the real metal) and fcc Au (space group Fm-3m).", "Magnetism: no moments. No lower state came from starting with parallel spins.", "Band gap (LAK): none, so it is a metal. The density of states at the Fermi level, averaged over about 0.1 eV, is 0.35 per eV per atom."]}, "run_times": {"this_calculation": ["VASP, LAK single point, 3 runs (3 atoms, light settings): from 30 s (75 k-points, spin-polarised) to 66 s (400 k-points, spin-polarised) on 4 vCPUs (Intel Xeon), summing to 2.2 min.", "The learned potential PET-OMat, finite-difference Hessian to precondition DFT's relaxation, 2 runs (3 atoms): 7 to 8 s each on 4 vCPUs.", "VASP, LAK relaxation (3 atoms, 400 k-points, 4 steps): 2.4 min on 4 vCPUs (Intel Xeon).", "VASP, LAK relaxation (3 atoms, 1,944 k-points, 3 steps): 3.6 min on 16 vCPUs (AMD EPYC).", "VASP, LAK single point with band energies (3 atoms, 864 k-points, bands at 184 k-points): 2.3 min on 4 vCPUs (Intel Xeon).", "Together these used 87 vCPU-minutes."]}}